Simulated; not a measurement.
{"formula": "Sr2IrTaO6", "space_group": "Fm-3m", "property": "electric field gradients and quadrupole couplings", "method": {"name": "r²SCAN", "program": "dft", "known_error": "In our tests on 74 crystals, 83 quadrupole couplings of various elements lay typically 10% from the measured ones, and within 25% four times in five, though small ones can be far off."}, "notes": ["The gradients are for atoms at rest. Vzz is the tensor's principal value of largest size. A coupling is the size of eQVzz/h, for the isotope's tabulated quadrupole moment Q (Stone, IAEA, INDC(NDS)-0833, 2021).", "Spin–orbit coupling is left out, which can move the gradients at and beside Ir and Ta. In our tests it moved some heavy elements' by next to nothing, and Bi's in Bi₂Se₃ by over half.", "The remaining notes are on the crystal's structure and ground state.", "In our tests on compounds of Rh, Ir, Pd, Pt or Au with oxygen or a halogen, the gap in r²SCAN was typically 30 to 50% narrower than HSE06's, which may itself be too wide.", "With spin–orbit coupling a gap in r²SCAN is usually too narrow, so it needn't be nearer the real one than the gap without."], "structure": {"cell": {"a": 7.981}, "sites": [["Sr", "8c", 0.25, 0.25, 0.25], ["Ir", "4a", 0, 0, 0], ["Ta", "4b", 0.5, 0.5, 0.5], ["O", "24e", 0.2537, 0, 0]], "relaxed_in": "r²SCAN", "starting_structure": "a calculated one from the Alexandria database"}, "values": {"sites": {"Sr": {"Vzz_1e21_V_per_m2": 0.0}, "Ir": {"Vzz_1e21_V_per_m2": 0.0}, "Ta": {"Vzz_1e21_V_per_m2": 0.0}, "O": {"Vzz_1e21_V_per_m2": 7.26, "asymmetry": 0.0, "Vzz_axis": "along ⟨100⟩ (along its bonds to Ir and Ta)", "isotope": "17O", "quadrupole_coupling_size_MHz": 4.49, "highest_NQR_line_MHz": 1.35}}}, "ground_state": {"method": "r²SCAN", "program": "dft", "energy_above_hull_meV_per_atom": 21, "magnetic_order": "none"}, "notes_on_the_results": {"notes": ["Among the atoms of O, Vzz lies along 3 different directions.", "By Löwdin's projections, O's p orbital along the axis of Vzz holds 1.54 electrons, and the two across it 1.72 each on average. These counts move charge from anions to cations, so they compare only between sites with like neighbours, and to about 0.03 electron. In our tests an imbalance of under 0.2 electron followed the gradient poorly."]}, "run_times": {"this_property": ["r²SCAN single point with electric field gradients (10 atoms, 7×7×7 k-mesh): 6 s on 4 vCPUs (AMD EPYC).", "r²SCAN single point (10 atoms, 7×7×7 k-mesh): 6 s on 4 vCPUs (AMD EPYC).", "Together these used 48 vCPU-seconds."]}}